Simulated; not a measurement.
{"formula": "RhS2", "space_group": "Pnma", "property": "band gap", "method": {"name": "HSE06, without phonons or spin–orbit coupling, but for the values that name the coupling", "program": "dft", "known_error": "In our tests on 13 compounds of Ru, Rh or Os without moments, to which it gave under 2.3 eV, HSE06's gap was always wider than the measured one, by 0.35 eV on average."}, "notes": ["HSE06's band edges were sought on its k-mesh, at points where the ground state's bands lie at or near their edges, and where its own levels pointed to a narrower gap. So a place that symmetry doesn't fix is usually taken from those bands, and is only rough.", "Coordinates of k are in the reciprocal axes of the conventional cell."], "structure": {"cell": {"a": 19.954, "b": 3.541, "c": 5.671}, "sites": [["Rh", "4c", 0.0761, 0.25, 0.0773], ["Rh", "4c", 0.304, 0.25, 0.0504], ["S", "4c", 0.1227, 0.25, 0.4541], ["S", "4c", 0.2668, 0.25, 0.6665], ["S", "4c", 0.3559, 0.25, 0.4377], ["S", "4c", 0.4927, 0.25, 0.7232]], "relaxed_in": "r²SCAN", "starting_structure": "a guess, made by putting other elements into another crystal's structure, and relaxing or resizing it with learned potentials"}, "values": {"band_gap_eV": 0.99, "gap_type": "indirect", "valence_top_at": "near k = (0, 0.13, 0.05)", "conduction_bottom_at": "near k = (0, 0.43, 0.43)", "least_direct_gap_eV": 1.36, "least_direct_gap_at": "near k = (0.31, 0.2, 0)", "band_gap_with_spin_orbit_eV": 0.98}, "ground_state": {"method": "r²SCAN", "program": "dft", "energy_above_hull_meV_per_atom": 0, "band_gap_eV": 0.41, "magnetic_order": "none"}, "notes_on_the_results": {"notes": ["The gap with spin–orbit coupling is HSE06's, less the 0.01 eV that the coupling takes from the gap in r²SCAN on this structure."]}, "run_times": {"this_property": ["HSE06 single point with band energies (24 atoms, 42 k-points, bands at 12 k-points): 88 s on 32 vCPUs (Intel Xeon).", "HSE06 single point (24 atoms, 42 k-points): 35 s on 32 vCPUs (Intel Xeon).", "r²SCAN+SOC single point with band energies (24 atoms, 36 k-points, with a search for the band edges over many further k-points): 57 s on 16 vCPUs (Intel Xeon).", "Together these used 81 vCPU-minutes.", "Of these, the runs added for a study of the band edges with spin–orbit coupling (methods run: r²SCAN+SOC) used 15 vCPU-minutes.", "A calculation may also rest on runs that weren't added for it."]}}